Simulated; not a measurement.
{"step": "SiCl2N(C(CH3)(NCH(CH3)2))(CH(CH3)2)* → SiClN(C(CH3)(NCH(CH3)2))(CH(CH3)2)* + Cl*", "face": "CoSi₂(110)", "about": "Part of a network of reactions for the thermal atomic layer deposition of CoSi2 on itself. The slab was cut from the crystal at rev-vdW-DF2's lattice (a = 5.349 Å), and is 7.6 Å thick, with its lowest 60% of atoms held and Co and Si outermost. In rev-vdW-DF2 its surface energy is 16% above that of the lowest face that was tried, (111), at chemical potentials midway between those of the film's equilibria with its two neighbouring solids. In rev-vdW-DF2's tests of this slab with Cl, CO and an adatom, a finer k-mesh than the energies' moved an energy of adsorption by up to 0.03 eV (1.8%), a wider cell (where the site was the same) by 0.02 eV (1.3%), and more held layers by 0.03 eV (1.8%), where the percentages are of those energies' mean size.", "method": "Plane-wave PAW DFT in our DFT code. rev-vdW-DF2 made the structures and vibrations, from starts that learned potentials proposed, and r²SCAN+rVV10, optB88-vdW and RPBE are single points on those structures. optB88-vdW is close kin to rev-vdW-DF2, so their agreement shows little, and RPBE has no dispersion, so it binds large fragments too weakly. A star marks what is adsorbed. Each fragment is alone in its cell on a clean face, where a film that grows is crowded and rough. Energies are electronic, with no zero-point energy unless they say so. The slab is Co40Si80, with its lowest 72 atoms held, in a cell of 1.62 nm² by 27.5 Å, with a dipole correction. Its k-mesh is 2×2 shifted for structures and 2×2 shifted for energies, which are extrapolated from a Gaussian smearing of 0.2 eV. Each energy had a search for lower electronic states. rev-vdW-DF2's also tested for a magnet, and the other methods have spin only where it found one. Wavenumbers are with the slab held still, so by the reduced mass the stretch of a bond to one of its atoms is too low, by up to about half where that atom is much the lighter. Reactants and products are each at their lowest found, and apart, from runs that aren't among those timed here. Atoms count as bonded within 1.22 times the sum of their covalent radii plus 0.1 Å, and hollows of different stacking aren't told apart.", "search": "The learned potential PET-MAD began 18 scans and 40 guesses with the bonds half made, and refined the lowest, which it also tried at 24 other places. Another learned potential climbed from 32 copies of the lowest tops. DFT tried 3 of the lowest paths, and a lower one may exist. Moves between sites and conformers are taken to be faster than the step. One calculator jumped between all these structures, which is the likely cause of any warning on its trajectory's energy.", "known_errors": ["Against 15 barriers of small molecules on Ru, Rh, Ir and NiAl, derived from measurements (three are those of functionals that match molecular beams, one of them RPBE), the mean absolute error was 0.41 eV (46% of the mean size) in rev-vdW-DF2, 0.50 (55%) in r²SCAN+rVV10, 0.35 (39%) in optB88-vdW and 0.16 (18%) in RPBE. On average rev-vdW-DF2 put the 7 from the gas 0.56 eV (77%) too low, the 5 splittings on the surface 0.29 eV (31%) too low and the 3 recombinations 0.28 eV (22%) too high. In rev-vdW-DF2, 29 differences between them of over 0.2 eV (0.87 on average) were 58% off, and 86% had the right sign. So rev-vdW-DF2 missed our pass mark (0.2 eV and 25%, with differences under 50% off and 85% right in sign). RPBE met it. Trends between faces are barely tested. No measured case had a halogen, a precursor or a large ligand, or was on Mo or a silicide.", "A random 162 steps were searched again on PET-MAD alone, about three times as hard and from another seed. In rev-vdW-DF2 its top was over 0.1 eV lower (about 14% of a typical barrier) in 24, and that much higher in 11. Only 10 of the lower ones were converged saddles that lead to the products, and those were at most 0.5 eV lower.", "As a test of the program alone, VASP made r²SCAN+rVV10 single points on the same structures for 1099 steps of smaller fragments without spin. Its barriers differed from our DFT code's by a mean 0.004 eV (0.6% of their mean size), and by at most 0.03."], "outcome": "The top is a saddle that was converged on DFT's forces, with a negative curvature along its mode. DFT relaxations from its two sides gave the structures before and after it. Those could stop at 0.05 eV/Å, so either may be a shelf and no true minimum.", "top_above_the_reactants_eV": {"rev-vdW-DF2": 0.32, "r²SCAN+rVV10": 0.37, "optB88-vdW": 0.34, "RPBE": 0.47, "range": "0.15 eV, 40% of their mean size (0.05 eV without RPBE)"}, "reaction_energy_eV": {"rev-vdW-DF2": -0.19, "r²SCAN+rVV10": -0.25, "optB88-vdW": -0.2, "RPBE": -0.2, "range": "0.06 eV, 29% of their mean size (0.06 eV without RPBE)", "signs": "agree"}, "rates": {"about": "By transition-state theory, at kT/h over the highest in free energy of the top and the two sides, with no tunnelling, diffusion or count of equivalent paths. Where two fragments meet, a constant is per site, and is to be multiplied by both coverages. The adsorbate's atoms vibrate harmonically on a rigid slab, with imaginary modes and those under 50 cm⁻¹ raised to that, which understates the entropy of what is loosely bound.", "°C": [200, 300, 400], "forward": {"rev-vdW-DF2_zero_point_change_to_the_top_eV": -0.07, "rev-vdW-DF2_prefactor_over_the_top_at_300_°C_per_s": "8.3e+12", "log10_rate_constant_per_s": {"rev-vdW-DF2": [10.2, 10.7, 11.1], "r²SCAN+rVV10": [9.6, 10.2, 10.7], "optB88-vdW": [10.0, 10.6, 11.0], "RPBE": [8.5, 9.4, 9.9], "range": [1.7, 1.3, 1.2], "range_without_RPBE": [0.6, 0.5, 0.4]}}, "backward": {"rev-vdW-DF2_zero_point_change_to_the_top_eV": 0.0, "rev-vdW-DF2_prefactor_over_the_top_at_300_°C_per_s": "3.2e+12", "log10_rate_constant_per_s": {"rev-vdW-DF2": [7.1, 8.1, 8.8], "r²SCAN+rVV10": [5.9, 7.1, 7.9], "optB88-vdW": [6.8, 7.8, 8.5], "RPBE": [5.3, 6.6, 7.5], "range": [1.8, 1.5, 1.3], "range_without_RPBE": [1.2, 1.0, 0.9]}}}, "in_rev-vdW-DF2": {"apart": {"SiCl2N(C(CH3)(NCH(CH3)2))(CH(CH3)2)*": "N to 1 Co and 1 Si; Si to 1 Co", "SiClN(C(CH3)(NCH(CH3)2))(CH(CH3)2)*": "C to 1 Si; N to 1 Si; Si to 1 Co and 2 Si", "Cl*": "Cl to 1 Co and 1 Si"}, "along_the_path": {"before": {"eV_against_the_top_on_the_structures_mesh": -0.28, "parting_Si28–Cl29_Å": 2.15, "bonded": "N to 2 Si; Si to 1 Co"}, "top": {"eV_against_the_top_on_the_structures_mesh": 0.0, "parting_Si28–Cl29_Å": 2.93, "bonded": "N to 2 Si; Si to 1 Co and 1 Si; Cl to 1 Co and 1 Si"}, "after": {"eV_against_the_top_on_the_structures_mesh": 0.0, "parting_Si28–Cl29_Å": 3.12, "bonded": "N to 2 Si; Si to 1 Co and 1 Si; Cl to 1 Co and 1 Si"}}, "at_the_top": {"bonds_to_the_slab_Å": {"N6–Si(s)": [2.03, 2.15], "Si28–Co(s)": [2.09], "Si28–Si(s)": [2.87], "Cl29–Co(s)": [2.34], "Cl29–Si(s)": [2.48]}, "own_bonds_Å": {"C1–C5": 1.5, "C5–N6": 1.42, "N6–C7": 1.54, "C7–C9": 1.52, "C7–C13": 1.52, "C5–N17": 1.33, "N17–C18": 1.52, "C18–C20": 1.53, "C18–C24": 1.53, "N17–Si28": 1.85, "Si28–Cl30": 2.09}, "bader_charge_e": -0.64, "bader_charges_e": {"C1": -0.0, "C5": 0.9, "N6": -1.34, "C7": 0.25, "C9": 0.01, "C13": 0.01, "N17": -1.38, "C18": 0.29, "C20": 0.02, "C24": 0.03, "Si28": 1.6, "Cl29": -0.58, "Cl30": -0.73}, "work_function_eV": {"clean": 5.1, "with_it": 3.9}, "d_band_centre_of_the_bonded_atoms_when_clean_eV": -1.15, "largest_move_of_a_slab_atom_Å": 0.2, "wavenumbers_cm-1": "31 45 49 79 84 95 115 117 131 134 148 160 166 187 191 208 220 234 238 251 257 278 320 332 347 366 381 401 426 446 501 527 556 599 663 725 802 853 868 887 910 919 926 937 970 995 1081 1100 1111 1116 1138 1145 1196 1274 1298 1324 1335 1343 1345 1355 1363 1373 1393 1414 1417 1428 1432 1438 1442 1444 1451 1455 1482 2853 2884 2905 2910 2951 2957 2983 2987 2998 3004 3008 3014 3015 3024 3037 3043 3086", "structure_Å": "C1 0.00 0.00 2.87; H2 -0.97 -0.37 2.53; H3 -0.02 0.12 3.96; H4 0.14 1.01 2.43; C5 1.10 -0.91 2.42; N6 0.77 -1.97 1.55; C7 0.16 -3.14 2.33; H8 -0.13 -3.83 1.51; C9 -1.10 -2.83 3.12; H10 -1.86 -2.32 2.51; H11 -0.91 -2.24 4.03; H12 -1.54 -3.79 3.44; C13 1.22 -3.83 3.18; H14 0.79 -4.75 3.60; H15 2.10 -4.12 2.58; H16 1.55 -3.20 4.02; N17 2.35 -0.76 2.87; C18 2.68 0.15 4.04; H19 3.78 0.12 4.06; C20 2.30 1.63 3.87; H21 3.00 2.22 4.47; H22 1.29 1.86 4.21; H23 2.41 1.96 2.83; C24 2.21 -0.46 5.35; H25 1.11 -0.49 5.45; H26 2.59 0.16 6.18; H27 2.60 -1.48 5.48; Si28 3.80 -1.58 2.06; Cl29 5.04 1.08 1.99; Cl30 4.79 -2.30 3.75; Si(s) -0.30 -1.28 -0.03; Si(s) 2.00 -2.83 0.01; Co(s) 4.15 -2.05 0.05; Si(s) 4.25 0.16 -0.18; Co(s) 6.36 1.04 0.05"}}, "notes": ["Whatever has over nine atoms other than H is in a wider cell than the rest. Each energy is taken against its own cell's clean slab."], "doubts": ["Some of these results are doubtful; see the notes after them."], "notes_on_the_results": {"doubts": ["On a rigid slab the saddle has no imaginary mode, so its lowest one is left out of the rates."]}, "run_times": ["a search for a fragment's poses with the learned potential PET-MAD (150 atoms): 4,648 s on 16 vCPUs (Intel Xeon).", "a search for a step's saddles with the learned potential PET-MAD (150 atoms): 1,141 s on 16 vCPUs (AMD EPYC).", "rev-vdW-DF2 search for a saddle and its ends in our DFT code, with the learned potential PET-MAD choosing the steps (150 atoms): 4,389 s on 16 vCPUs (Intel Xeon).", "rev-vdW-DF2 relaxation of a slab in our DFT code (120 atoms): 55 s on 16 vCPUs (AMD EPYC).", "rev-vdW-DF2 single point on a slab in our DFT code, with a search for lower electronic states, 3 runs (120 to 150 atoms): 70 to 412 s each on 16 vCPUs (AMD EPYC, Intel Xeon).", "r²SCAN+rVV10 single point on a slab in our DFT code, with a search for lower electronic states, 2 runs (120 to 150 atoms): 239 s each on 16 vCPUs (AMD EPYC).", "optB88-vdW single point on a slab in our DFT code, with a search for lower electronic states, 2 runs (120 to 150 atoms): 33 to 60 s each on 16 vCPUs (AMD EPYC).", "RPBE single point on a slab in our DFT code, with a search for lower electronic states, 2 runs (120 to 150 atoms): 49 to 125 s each on 16 vCPUs (AMD EPYC, Intel Xeon).", "searches for saddles and their ends with a learned potential, and not DFT (150 atoms): 35 s on one shared H100.", "rev-vdW-DF2 force constants of an adsorbate by finite differences in our DFT code, 5 runs (150 atoms): 924 to 5,121 s each on 16 vCPUs (AMD EPYC, Intel Xeon)."]}